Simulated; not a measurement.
{"formula": "La2AgAu4Si3", "space_group": "P-4m2", "property": "plasma frequency and Fermi velocity", "method": {"name": "r²SCAN", "program": "The DFT code and BoltzTraP2 26.3.1", "known_error": "In our tests on 28 metals, its plasma frequencies missed the measured ones by 13% in the median and were mostly too high, most of all in the magnets Fe and FeSn, at 1.7 and 2.6 times the measured."}, "notes": ["BoltzTraP2 interpolated the bands from 252 irreducible k-points. The sums over the Fermi surface are at 300 K, without spin–orbit coupling. The plasma frequency is Drude's, unscreened. All electrons are taken to have one mean free path λ, which isn't calculated. Correlations that make electrons heavier are left out."], "structure": {"cell": {"a": 4.422, "c": 10.411}, "sites": [["La", "2g", 0, 0.5, 0.2557], ["Ag", "1a", 0, 0, 0], ["Au", "1c", 0.5, 0.5, 0.5], ["Au", "1d", 0, 0, 0.5], ["Au", "2g", 0, 0.5, 0.8601], ["Si", "1b", 0.5, 0.5, 0], ["Si", "2g", 0, 0.5, 0.6284]], "relaxed_in": "r²SCAN", "starting_structure": "a calculated one from the Alexandria database"}, "values": {"plasma_frequency_eV": 4.15, "rms_fermi_velocity_1e5_m_per_s": 5.1, "resistivity_times_mean_free_path_1e-16_ohm_m2": 18.6, "lowest_plasma_frequency_eV": 3.51, "highest_plasma_frequency_eV": 4.44, "resistivity_times_mean_free_path_along_best_axis_1e-16_ohm_m2": 16.4, "resistivity_times_mean_free_path_along_worst_axis_1e-16_ohm_m2": 25.6}, "ground_state": {"method": "r²SCAN", "program": "dft", "energy_above_hull_meV_per_atom": 48, "magnetic_order": "none"}, "notes_on_the_results": {"notes": ["The plasma frequency is 4.44 eV in the ab plane and 3.51 along c, with a root mean square of 4.15. On their own k-mesh, these sums have 0.52 states per eV and atom at the Fermi level.", "The resistivity times λ is 16.4 × 10⁻¹⁶ Ω m² in the ab plane and 25.6 along c, with a harmonic mean of 18.6."]}, "run_times": {"this_property": ["r²SCAN single point with band energies (10 atoms, 256 k-points, bands at 50 k-points): 36 s on 4 vCPUs (Intel Xeon).", "r²SCAN single point with band energies, 4 runs (10 atoms, 256 k-points): from 13 s (bands at 105 k-points) to 29 s (bands at 320 k-points) on 16 vCPUs (AMD EPYC), summing to 83 s.", "BoltzTraP2, band interpolation and Boltzmann transport, 3 runs (10 atoms, 5 bands): from 5 s (50 irreducible k-points) to 6 s (252 irreducible k-points) on 4 vCPUs (AMD EPYC), summing to 17 s.", "Together these used 26 vCPU-minutes."]}}